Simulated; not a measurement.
{"formula": "Ti2MnPt9", "space_group": "P4/mmm", "property": "magnetic ground state among collinear orders", "method": {"name": "r²SCAN", "program": "dft", "known_error": "On metals of V to Ni other than oxides and halides in our tests, it told rightly whether a magnet has a net moment or is an antiferromagnet in 82 of 96, made strong magnets' net moments 14% too large on average, and gave moments to 13 of 22 that have no magnetic order. Its competing phases and elements may have used any of our builds. Put on one zero, their energies agreed within 0.13 meV per atom in nine of ten, but about one magnetic run in fifty ended in another state."}, "notes": ["The moments are spins alone, and a site's is that within a sphere whose radius is about 0.4 of its atom's shortest bond.", "A label such as Pt4 counts that element's sites, in the structure's order.", "The values with spin–orbit coupling rest on a further run, with no atom moved and the spins started along c. All the others leave it out.", "Plain r²SCAN's moments in the antiferromagnetic metals that we tested were about right where the measured ones are large, but 1 to 2 μB too high where those are about 2 μB or less. Plain r²SCAN also gives moments, small or large, to many metals that have no magnetic order."], "caution": "Some of these results are doubtful; see the notes after them.", "structure": {"cell": {"a": 3.92, "c": 11.743}, "sites": [["Ti", "2g", 0, 0, 0.3286], ["Mn", "1a", 0, 0, 0], ["Pt", "1c", 0.5, 0.5, 0], ["Pt", "2e", 0, 0.5, 0.5], ["Pt", "2h", 0.5, 0.5, 0.3349], ["Pt", "4i", 0, 0.5, 0.1703]], "relaxed_in": "r²SCAN", "starting_structure": "a calculated one from the Alexandria database"}, "values": {"magnetic_order": "antiferromagnetic", "kind_of_order_is_decided_in_this_method": false, "net_moment_μB_per_formula_unit": 0.0, "site_moments_μB": {"Mn": [4.22, -4.22], "Pt4": [0.03, -0.03, 0.0]}, "with_spin_orbit": {"sizes_of_spin_moments_μB": {"Mn": 4.21}}, "without_it_on_the_same_k_points": {"sizes_of_spin_moments_μB": {"Mn": 4.22}}, "list_of_orders": [{"order": "the ground state's order (spins opposed in half of the Mn–Mn pairs at 3.92 Å, all at 5.54 Å and none at 11.74 Å)", "energy_meV_per_magnetic_atom": -2.4}, {"order": "spins opposed in none of the Mn–Mn pairs at 3.92 Å, none at 5.54 Å and all at 11.74 Å", "energy_meV_per_magnetic_atom": -1.8}, {"order": "spins opposed in half of the Mn–Mn pairs at 3.92 Å, all at 5.54 Å and all at 11.74 Å", "energy_meV_per_magnetic_atom": -0.9}, {"order": "parallel spins", "energy_meV_per_magnetic_atom": 0}, {"order": "spins opposed in all of the Mn–Mn pairs at 3.92 Å, none at 5.54 Å and all at 11.74 Å", "energy_meV_per_magnetic_atom": 38}]}, "ground_state": {"method": "r²SCAN", "program": "dft", "energy_above_hull_meV_per_atom": 0}, "notes_on_the_results": {"notes": ["By their coarse meshes of k-points, the list's energies can be several meV off.", "The magnetic order is undecided, since the lowest states are too close to rank with confidence. One of them has a net moment of 5.0 μB per formula unit, and the values are for another. Spins are opposed in half of the Mn–Mn pairs at 3.92 Å and in all at 5.54 Å. The spins form alternating (100) layers, 3.9 Å apart.", "This is the lowest state found from seven collinear starts. The list's distances and energies, per Mn, are from rougher runs with fewer k-points, on the structure relaxed from parallel spins. With the full k-points, and relaxed only where that promised a gain, this state lies 3.2 meV per Mn below parallel spins. Relaxing this order promised next to no gain, so its structure is the one to which the parallel start relaxed. The list leaves out further states, from +13.6 up."]}}